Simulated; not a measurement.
{"formula": "RuC4O4", "space_group": "Ibam", "property": "point defect", "of": {"defect": "N on O's site", "site": ["O", "8j", 0.0904, 0.4045, 0]}, "method": {"name": "HSE06 supercell at one k-point, with the atoms held where r²SCAN+rVV10 left them after a search in PBEsol, and corrected for its size", "program": "VASP 6.6.1, with our DFT code for the band gap and the permittivities, and pydefect 0.10.1 for the correction", "known_error": "Only two deep acceptors' levels were checked, which were 0.06 and 0.13 eV deeper than measured; it binds localised holes less deeply than our study in r²SCAN, by up to 2 eV in the widest gaps."}, "notes": ["Only the nearest neighbours are listed, so longer bonds may be left out.", "In such a compound of Ru, HSE06's gap may be too wide as well as too narrow, and the levels' depths err with it.", "The remaining notes are on the crystal's structure and ground state.", "The gap in r²SCAN+rVV10 is typically 20 to 30% too narrow, by our tests."], "caution": "Some of these results are doubtful; see the notes after them.", "structure": {"cell": {"a": 6.768, "b": 13.975, "c": 5.726}, "sites": [["Ru", "4c", 0, 0, 0], ["C", "8j", 0.1211, 0.1257, 0], ["C", "8j", 0.2578, 0.9403, 0], ["O", "8j", 0.0904, 0.4045, 0], ["O", "8j", 0.1923, 0.1998, 0]], "relaxed_in": "r²SCAN+rVV10", "starting_structure": "a calculated one from the Materials Project"}, "values": {"host_band_gap_eV": 3.11, "stable_charges": [0, -1], "further_charges_may_be_stable": true, "transition_levels": [{"charges": "0/-1", "above_valence_band_eV": null, "below_conduction_band_eV": null}]}, "ground_state": {"method": "r²SCAN+rVV10", "program": "our DFT code", "energy_above_hull_meV_per_atom": 230, "magnetic_order": "none"}, "notes_on_the_results": {"notes": ["Charges from +1 to −1 were calculated, in a supercell of 90 atoms whose images lie 11.6 Å apart. There, at one mean-value k-point, away from Γ, VASP relaxed nine defect structures with PBEsol, and then, with r²SCAN+rVV10, the best at each charge that the defect held. A relaxation stops, often at its first step in the second functional, once it is predicted to gain under 4 meV more in the first or 8 meV in the second, and that gain is counted. One that runs out of steps may have up to 50 meV left. The size correction (after Kumagai and Oba) uses a static permittivity of 3.4 to 11.5 by axis. Of two sites it is on the one that is lowest at a charge of −1, by 0.09 eV in PBEsol. Its other charges were started only there, and on another site its levels may differ.", "VASP then ran HSE06 on two of the defect's structures and on the perfect cell, with the atoms held. Those are the states that were stable in r²SCAN or might become so, and the hybrid hasn't tested any other charge. The valence-band top is the perfect cell's highest level, moved by r²SCAN's step from its k-point to the true top, and the gap of 3.1 eV is HSE06's by our DFT code.", "As the Fermi level rises through the gap, the defect's charge goes from 0 to −1. (0/−1) isn't settled: at a charge of 0, the study in r²SCAN, with self-interaction taken out, traps its hole, and the hybrid binds it less than that study does, and by under 0.6 eV if at all, on a structure from that study. It isn't known whether the defect can turn positive.", "Counting from the valence-band top, the study from r²SCAN+rVV10's energies, in the same gap, has (0/−1) at 1.00 eV. That study's energy at a charge of 0 isn't plain r²SCAN's, whose self-interaction tends to spread a carrier. The trapped hole's energy is taken from its orbital, as calculated in the same structure without that carrier.", "At a charge of −1, it has 1 C at 1.17 Å, where O had 1 C at 1.14 Å.", "At a charge of −1, HSE06 leaves a force of 0.8 eV/Å, net of any in the perfect cell, on an atom, so that state might gain up to some tenths of an eV by relaxing. With self-interaction taken out, the study in r²SCAN traps a hole 1.00 eV from the valence-band top, at a charge of 0. Methods can differ by half an eV or more on such a carrier, even on one structure.", "These further numbers aren't settled. A state at a charge of 0 isn't counted, since a carrier is bound less than in r²SCAN with its self-interaction taken out. If it is counted, then by HSE06's own states, at 0 and −1, (0/−1) lies 0.56 eV above the valence-band top. The energy of so spread a hole depends on the cell. At its one k-point, the perfect crystal's highest filled level lies 0.07 eV below the valence-band top, and the hole gains up to 0.10 eV by exchange with itself.", "No starting structure put a second hole into the first one's distortion, so a state with two may lie lower than any here, which would deepen its level or add one."]}, "run_times": {"this_property": ["Our DFT code, r²SCAN single point, 2 runs (18 atoms): 6 s (32 k-points) and 21 s (147 k-points) on 4 vCPUs.", "Our DFT code, r²SCAN single point with band energies (18 atoms, 32 k-points, bands at 62 k-points): 7 s on 16 vCPUs (AMD EPYC).", "Our DFT code, r²SCAN single point with band energies (18 atoms, 32 k-points, bands at 15 k-points): 20 s on 4 vCPUs (Intel Xeon).", "Our DFT code, HSE06 single point with band energies (18 atoms, 32 k-points, bands at 1 k-point): 43 s on 16 vCPUs (AMD EPYC).", "Our DFT code, r²SCAN single point with band energies (18 atoms, 75 k-points, bands at 4 k-points): 10 s on 4 vCPUs (Intel Xeon 6975P-C).", "Our DFT code, r²SCAN DFPT Γ-point phonons, permittivity and Born charges with their ground state (18 atoms, 72 k-points, further k-points of its own for the field's response): 41 s on 16 vCPUs (AMD EPYC).", "pydefect, finite-size charge corrections, 32 runs: 2 to 5 s each on 4 vCPUs (AMD EPYC), summing to 2.1 min.", "Its runs, timed or not, include those on the perfect crystal, and the semilocal search for the defect's structures."]}}